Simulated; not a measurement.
{"formula": "Ti3VGa2", "space_group": "Cmmm", "property": "electric field gradients and quadrupole couplings", "method": {"name": "r²SCAN", "program": "dft", "known_error": "In our tests on 74 crystals, none a known magnet or with a U, 83 quadrupole couplings lay typically 10% from the measured ones, but small ones can be far off, and in four salts with nearly degenerate d orbitals Fe's Mössbauer splittings were mostly 1.6 to 3 times too large."}, "notes": ["The gradients are for atoms at rest. Vzz is the tensor's principal value of largest size. A coupling is the size of eQVzz/h, for the isotope's tabulated quadrupole moment Q (Stone, IAEA, INDC(NDS)-0833, 2021). A site's number counts its element's sites in the structure's order.", "The gradients are those of the magnetic state, whose order, uneven filling of the orbitals or slight distortion can give a site a gradient or an asymmetry that the structure's symmetry forbids. Where it makes a site's atoms differ, the largest is given. An NQR line leaves out the hyperfine field of that order, which would split it.", "The remaining notes are on the crystal's structure and ground state.", "r²SCAN can give a metal moments that are too large, or that the real one lacks, and can choose the wrong order."], "caution": "Some of these results are doubtful; see the notes after them.", "values": {"sites": {"Ti1": {"Vzz_1e21_V_per_m2": -2.73, "asymmetry": 0.21, "isotope": "49Ti", "quadrupole_coupling_size_MHz": 16.3, "highest_NQR_line_MHz": 3.48}, "Ti2": {"Vzz_1e21_V_per_m2": -2.13, "asymmetry": 0.89, "isotope": "49Ti", "quadrupole_coupling_size_MHz": 12.7, "highest_NQR_line_MHz": 2.5}, "V": {"Vzz_1e21_V_per_m2": -1.07, "asymmetry": 0.78, "isotope": "51V", "quadrupole_coupling_size_MHz": 1.35, "highest_NQR_line_MHz": 0.27}, "Ga": {"Vzz_1e21_V_per_m2": 1.64, "asymmetry": 0.01, "Vzz_axis": "along b", "isotope": "69Ga", "quadrupole_coupling_size_MHz": 6.8, "highest_NQR_line_MHz": 3.4}}}, "structure": {"cell": {"a": 4.175, "b": 12.844, "c": 3.493}, "sites": [["Ti", "2a", 0, 0, 0], ["Ti", "4i", 0, 0.3303, 0], ["V", "2c", 0.5, 0, 0.5], ["Ga", "4j", 0, 0.1561, 0.5]], "relaxed_in": "r²SCAN", "starting_structure": "a calculated one from the Alexandria database"}, "ground_state": {"method": "r²SCAN", "program": "dft", "energy_above_hull_meV_per_atom": 36, "magnetic_order": "ferromagnetic"}, "notes_on_the_results": {"notes": ["By Löwdin's projections, Ga's p orbital along the axis of Vzz holds 0.91 electrons, and the two across it 0.93 each on average. These counts move charge from anions to cations, so they compare only between sites with like neighbours, and to about 0.03 electron. In our tests an imbalance of under 0.2 electron followed the gradient poorly.", "At Ti1, Ti2 and V, a coarser mesh of k-points may change the gradient by up to a quarter, or by 0.04 × 10²¹ V/m² where it is small.", "Where the asymmetry is near 1, Vzz's sign and axis say little.", "The remaining notes are on the crystal's structure and ground state.", "The crystal lies 36 meV per atom above another structure of this formula, one built by analogy with a form of Ti₃NbAl₂, in space group P-3m1."]}, "run_times": {"this_property": ["r²SCAN single point with electric field gradients, 2 runs (6 atoms, spin-polarised): 44 s (1,944 k-points) and 89 s (4,160 k-points) on 16 vCPUs (AMD EPYC).", "r²SCAN single point (6 atoms, 896 k-points, spin-polarised): 96 s on 4 vCPUs (AMD EPYC).", "Together these used 42 vCPU-minutes."]}}